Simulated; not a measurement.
{"material": "amorphous SiO₂/largely crystalline HfO₂ with an oxide layer of 75% Zr and 25% Sn", "family": "dipole layers between amorphous silica and largely crystalline hafnia", "design": {"dopant": "Zr", "codopant": "Sn", "share": 25}, "added_cations_1e14_per_cm2": {"Sn": 1.81, "Zr": 5.44}, "method": "Learned potentials made this structure. NEP89 quenched the two films, and PET-MAD relaxed them, and then, with every mass set to 25 u, melted the middle of the stack at 5000 K, held it at 3200 K for 4.5 ps, cooled it to 1400 K in 9 ps and then to 100 K, and relaxed it. r²SCAN at 500 eV (PAW, Γ point, dipole correction) then relaxed it for up to 12 steps, towards 0.12 eV/Å. Atoms tagged 0 stayed where the potentials put them, and those tagged 2 moved as one body. The undoped stacks' and crystalline oxides' values were calculated beforehand in the DFT code, with the same PAW files. A threshold shift is the vacuum step of a blank, which is the same stack with a layer of HfO₂, less this stack's.", "check_against_measurements": "This method missed its check: for six elements, differences between mean shifts were 0.32 V off, where 0.25 was allowed and predicting no change gives 0.44. That supports a large change's direction, and not its size. The other quantities are unchecked. No measured shift was compared for Sn. No measured shift was compared for Zr.", "limits": "There is no silicon channel, gate metal or fixed charge, and the layer was put at the interface by hand. The potentials have no explicit long-range electrostatics. PET-MAD's energies favour large dipoles more than r²SCAN's do, so it probably exaggerates differences between layers. The slab's free faces can set its gap. The melt's height is fixed by an assumed volume for each oxide, which the added thickness mostly repeats.", "note": "This is one small glass. Its step scatters from glass to glass by 0.6 to 1.2 V, depending on the layer, so only the mean of many is a prediction. A state's shares are as the DFT code divides it among the atoms, and another division would give other shares.", "zero_of_the_shifts": "The blank only adds HfO₂ to HfO₂, which should shift nothing, yet its vacuum step lies 0.26 ± 0.05 V from that of the stack with no layer, for an unknown cause. So the zero of these shifts is unsure by about that much, and those from the blank were mostly more negative than the measured ones. This layer's mean shift is negative from the blank and positive from the stack with no layer, so the calculation doesn't show which way it moves a threshold.", "threshold_shift_of_all_cells_V": {"mean": -0.15, "standard_error": 0.069, "cells": 124, "mean_from_the_stack_with_no_layer": 0.107}, "r2SCAN": {"vacuum_step_hafnia_less_silica_eV": -1.726, "slab_gap_eV": 3.877, "highest_filled_state_shares": {"Si": 0.01, "O": 0.95, "Hf": 0.01, "Zr": 0.03, "Sn": 0.0}, "lowest_empty_state_shares": {"Si": 0.01, "O": 0.55, "Hf": 0.03, "Zr": 0.09, "Sn": 0.33}, "threshold_shift_V": -0.107, "largest_force_left_eV_per_angstrom": 0.082, "dopants": {"Sn": {"effective_coordination_number": 4.41, "oxygen_bond_angstrom": 2.005, "share_of_its_oxygens_on_Si": 0.12, "share_of_its_oxygens_on_Hf": 0.62}, "Zr": {"effective_coordination_number": 5.28, "oxygen_bond_angstrom": 2.09, "share_of_its_oxygens_on_Si": 0.33, "share_of_its_oxygens_on_Hf": 0.63}}, "Si_O_Si_bridges": 42, "oxygens_on_one_Si": 13, "O_O_bonds": 0}, "structure_from_the_learned_potentials": {"cell_angstrom": [10.5, 10.5, 29.0], "elements": "Si O O O O Si O Si O O O O O O O O Si O O O O Si Si O Si Si Si Si O O O O O O O O O Si O O O Si Si O O O Si O Si Si Si Si O O Si O O O O O O O Si Si O O Si Si O Si O O Hf O O O Hf O O Hf O Hf Hf Hf O O O Hf Hf Hf O O O O O O O O O O O Hf O Hf Hf O O O Hf Hf O Hf O Hf O O O O O Hf Hf O O O O O Hf O O O O Hf Hf O Hf O O O O O O O Hf Hf Zr O Zr Zr O O Zr O Sn O O O Sn O O O O O Zr O O O O Zr", "tags": "111110011001101000000000011101110111111111001001100110110110101100000001212111111121211212121212122122221121111111212222212221112212211122221222111111111111111111111111", "positions_angstrom": [[2.747, 9.797, 10.922], [6.057, 3.709, 11.248], [9.924, 0.648, 14.452], [1.148, 4.149, 13.914], [3.992, 0.028, 10.19], [8.188, 0.898, 6.714], [1.486, 5.811, 5.065], [4.606, 0.187, 13.225], [0.103, 7.696, 10.633], [5.612, 6.841, 7.062], [10.018, 4.666, 8.325], [8.444, 3.453, 10.234], [2.988, 7.735, 18.624], [2.063, 1.444, 7.685], [8.753, 9.376, 10.281], [3.98, 1.221, 5.737], [5.26, 0.381, 6.307], [0.76, 6.857, 7.381], [5.217, 0.581, 7.908], [10.128, 4.132, 5.818], [8.543, 2.496, 7.041], [6.962, 6.324, 7.86], [1.515, 7.2, 5.974], [6.756, 0.891, 5.902], [4.861, 9.972, 9.016], [1.526, 6.962, 10.798], [9.85, 2.683, 10.64], [0.083, 0.837, 12.986], [9.312, 0.175, 5.74], [1.473, 6.06, 12.145], [7.698, 5.804, 11.413], [2.63, 8.159, 10.888], [3.102, 7.544, 6.188], [3.252, 10.158, 12.443], [5.809, 9.724, 16.498], [4.084, 0.963, 14.602], [6.25, 9.402, 9.632], [2.214, 6.254, 18.813], [1.547, 10.381, 9.949], [10.469, 1.8, 9.349], [6.657, 5.347, 9.169], [5.636, 3.036, 12.686], [1.259, 4.335, 5.779], [4.125, 8.691, 8.323], [1.679, 5.902, 9.574], [7.865, 5.227, 6.995], [2.407, 1.551, 6.055], [0.129, 9.855, 12.237], [8.34, 6.446, 12.737], [0.943, 5.465, 8.202], [9.067, 4.085, 7.074], [7.735, 9.182, 9.044], [9.541, 3.386, 15.498], [0.387, 9.993, 7.604], [9.715, 8.785, 11.43], [0.535, 4.103, 18.006], [1.448, 0.438, 5.359], [9.649, 1.698, 11.928], [4.123, 3.457, 13.121], [7.754, 7.709, 8.293], [1.522, 1.546, 13.24], [8.077, 10.421, 8.059], [7.225, 4.546, 10.492], [0.509, 4.821, 12.59], [0.643, 8.482, 5.422], [5.111, 9.277, 5.983], [0.287, 9.986, 5.981], [4.492, 8.036, 6.866], [2.027, 2.975, 5.321], [0.948, 0.635, 8.606], [1.867, 4.512, 7.282], [0.32, 3.862, 11.277], [8.35, 9.696, 22.396], [1.455, 6.388, 17.261], [4.469, 9.689, 23.882], [0.597, 2.636, 19.992], [9.939, 0.862, 19.732], [5.99, 1.14, 18.101], [5.832, 2.682, 20.122], [4.6, 5.039, 16.52], [9.45, 5.824, 16.09], [4.668, 7.959, 19.82], [0.515, 0.935, 23.493], [0.768, 4.671, 16.046], [7.235, 0.947, 22.113], [8.677, 6.2, 20.262], [0.759, 7.548, 14.895], [5.766, 0.942, 23.507], [7.191, 6.13, 18.625], [3.107, 6.18, 22.402], [2.578, 9.261, 16.498], [1.66, 9.682, 23.921], [5.784, 4.38, 18.251], [4.469, 6.184, 23.884], [3.238, 6.088, 20.299], [1.662, 6.18, 23.921], [3.319, 0.987, 18.23], [6.914, 6.196, 23.935], [1.664, 2.681, 23.92], [0.748, 6.227, 19.661], [4.519, 4.44, 21.919], [0.517, 7.933, 23.498], [4.515, 0.937, 21.921], [0.516, 4.433, 23.497], [1.901, 2.566, 18.38], [8.104, 8.73, 15.971], [4.472, 2.692, 23.876], [8.404, 4.455, 18.453], [7.246, 2.74, 18.64], [9.883, 8.057, 19.75], [3.254, 4.919, 18.238], [4.668, 0.954, 19.761], [5.824, 6.163, 20.123], [9.97, 4.424, 19.75], [9.762, 0.947, 21.909], [3.282, 2.766, 20.11], [9.766, 7.941, 21.914], [4.519, 7.932, 21.924], [9.719, 9.696, 23.867], [5.766, 4.442, 23.509], [8.352, 6.196, 22.402], [7.252, 0.89, 15.06], [7.237, 7.944, 22.116], [6.915, 2.694, 23.929], [6.912, 9.694, 23.926], [0.751, 0.937, 18.097], [4.596, 4.418, 19.881], [5.862, 9.7, 19.756], [1.988, 0.932, 22.105], [9.721, 6.191, 23.875], [7.237, 2.896, 16.53], [8.35, 2.697, 22.398], [3.105, 9.683, 22.404], [3.4, 9.726, 20.202], [7.065, 9.497, 18.122], [0.658, 9.681, 20.036], [9.764, 4.444, 21.913], [1.993, 7.931, 22.112], [7.237, 4.449, 22.118], [1.989, 4.432, 22.107], [8.6, 2.603, 20.21], [9.723, 2.692, 23.869], [5.768, 7.94, 23.511], [3.105, 2.684, 22.399], [2.738, 2.721, 14.355], [0.193, 8.648, 17.861], [2.047, 9.75, 18.34], [7.846, 4.604, 15.225], [4.545, 3.195, 15.908], [4.55, 7.114, 15.63], [5.64, 1.368, 16.033], [2.793, 5.314, 15.51], [9.826, 7.78, 16.279], [8.39, 7.802, 18.324], [6.628, 5.733, 16.422], [8.588, 9.704, 20.14], [2.534, 7.432, 15.786], [8.568, 0.958, 18.001], [9.545, 5.391, 13.139], [7.366, 6.507, 14.038], [6.72, 3.595, 13.81], [5.471, 9.372, 13.695], [6.222, 8.233, 15.135], [5.533, 1.367, 12.528], [5.9, 7.747, 18.179], [8.826, 7.967, 12.515], [1.84, 2.867, 16.252], [8.897, 1.514, 15.903]]}, "structure_after_r2SCAN": {"cell_angstrom": [10.5, 10.5, 29.0], "elements": "Si O O O O Si O Si O O O O O O O O Si O O O O Si Si O Si Si Si Si O O O O O O O O O Si O O O Si Si O O O Si O Si Si Si Si O O Si O O O O O O O Si Si O O Si Si O Si O O Hf O O O Hf O O Hf O Hf Hf Hf O O O Hf Hf Hf O O O O O O O O O O O Hf O Hf Hf O O O Hf Hf O Hf O Hf O O O O O Hf Hf O O O O O Hf O O O O Hf Hf O Hf O O O O O O O Hf Hf Zr O Zr Zr O O Zr O Sn O O O Sn O O O O O Zr O O O O Zr", "tags": "111110011001101000000000011101110111111111001001100110110110101100000001212111111121211212121212122122221121111111212222212221112212211122221222111111111111111111111111", "positions_angstrom": [[2.646, 9.701, 10.832], [5.814, 3.576, 11.038], [9.679, 0.603, 14.367], [0.774, 3.956, 13.728], [3.926, -0.049, 10.178], [8.188, 0.898, 6.714], [1.486, 5.811, 5.065], [4.364, 0.106, 13.049], [-0.011, 7.561, 10.67], [5.612, 6.841, 7.062], [10.018, 4.666, 8.325], [8.254, 3.311, 10.092], [2.218, 7.728, 18.348], [2.063, 1.444, 7.685], [8.752, 9.357, 10.23], [3.98, 1.221, 5.737], [5.26, 0.381, 6.307], [0.76, 6.857, 7.381], [5.217, 0.581, 7.908], [10.128, 4.132, 5.818], [8.543, 2.496, 7.041], [6.962, 6.324, 7.86], [1.515, 7.2, 5.974], [6.756, 0.891, 5.902], [4.861, 9.972, 9.016], [1.44, 6.877, 10.795], [9.683, 2.595, 10.523], [-0.139, 0.733, 12.9], [9.312, 0.175, 5.74], [1.376, 5.929, 12.113], [7.483, 5.642, 11.275], [2.534, 8.071, 10.822], [3.102, 7.544, 6.188], [2.989, 10.068, 12.366], [5.518, 9.66, 16.23], [3.804, 0.878, 14.404], [6.243, 9.41, 9.638], [1.488, 6.228, 18.462], [1.458, 10.348, 9.939], [10.404, 1.765, 9.273], [6.524, 5.275, 9.055], [5.307, 2.949, 12.463], [1.259, 4.335, 5.779], [4.125, 8.691, 8.323], [1.67, 5.848, 9.574], [7.865, 5.227, 6.995], [2.407, 1.551, 6.055], [-0.065, 9.72, 12.259], [8.076, 6.325, 12.585], [0.943, 5.465, 8.202], [9.067, 4.085, 7.074], [7.717, 9.184, 9.024], [9.061, 3.293, 15.311], [0.387, 9.993, 7.604], [9.565, 8.658, 11.416], [-0.067, 4.116, 17.756], [1.448, 0.438, 5.359], [9.484, 1.602, 11.805], [3.772, 3.346, 12.844], [7.754, 7.709, 8.293], [1.305, 1.41, 13.129], [8.077, 10.421, 8.059], [7.03, 4.402, 10.344], [0.28, 4.755, 12.42], [0.643, 8.482, 5.422], [5.111, 9.277, 5.983], [0.287, 9.986, 5.981], [4.492, 8.036, 6.866], [2.027, 2.975, 5.321], [0.948, 0.635, 8.606], [1.867, 4.512, 7.282], [0.112, 3.821, 11.106], [7.509, 9.654, 22.086], [0.84, 6.375, 16.868], [3.628, 9.647, 23.573], [-0.216, 2.558, 19.683], [9.148, 0.819, 19.445], [5.214, 1.118, 17.849], [5.021, 2.66, 19.854], [4.05, 5.007, 16.234], [8.962, 5.734, 15.805], [3.87, 7.927, 19.546], [-0.325, 0.893, 23.184], [0.266, 4.581, 15.752], [6.394, 0.905, 21.803], [7.911, 6.185, 19.955], [0.338, 7.454, 14.465], [4.926, 0.9, 23.197], [6.454, 6.134, 18.371], [2.266, 6.138, 22.092], [1.908, 9.186, 16.197], [0.82, 9.64, 23.611], [5.118, 4.357, 17.99], [3.629, 6.142, 23.574], [2.412, 6.035, 19.994], [0.821, 6.138, 23.611], [2.501, 0.896, 17.969], [6.074, 6.154, 23.625], [0.824, 2.639, 23.61], [-0.023, 6.235, 19.27], [3.679, 4.398, 21.609], [-0.323, 7.891, 23.188], [3.675, 0.895, 21.612], [-0.324, 4.391, 23.187], [1.142, 2.472, 18.09], [7.78, 8.556, 15.368], [3.632, 2.65, 23.566], [7.711, 4.432, 18.168], [6.479, 2.724, 18.404], [9.125, 7.997, 19.42], [2.638, 4.992, 17.903], [3.853, 0.932, 19.476], [5.036, 6.113, 19.856], [9.249, 4.398, 19.439], [8.922, 0.905, 21.6], [2.476, 2.748, 19.785], [8.926, 7.899, 21.604], [3.679, 7.89, 21.614], [8.879, 9.654, 23.558], [4.925, 4.4, 23.199], [7.512, 6.154, 22.092], [6.984, 0.837, 14.843], [6.397, 7.902, 21.807], [6.075, 2.652, 23.619], [6.071, 9.652, 23.616], [-0.112, 0.918, 17.671], [3.835, 4.404, 19.577], [5.035, 9.699, 19.577], [1.148, 0.89, 21.796], [8.88, 6.149, 23.565], [6.711, 2.832, 16.339], [7.51, 2.655, 22.088], [2.265, 9.641, 22.094], [2.574, 9.686, 19.907], [6.362, 9.524, 18.086], [-0.153, 9.66, 19.697], [8.923, 4.402, 21.603], [1.152, 7.889, 21.802], [6.396, 4.407, 21.808], [1.148, 4.39, 21.797], [7.8, 2.566, 19.934], [8.882, 2.65, 23.56], [4.928, 7.898, 23.201], [2.264, 2.642, 22.089], [2.436, 2.671, 14.177], [-0.521, 8.569, 17.534], [1.278, 9.684, 18.003], [7.353, 4.503, 15.096], [4.087, 3.15, 15.632], [4.054, 7.082, 15.349], [5.315, 1.293, 15.75], [2.303, 5.263, 15.216], [9.431, 7.668, 15.848], [7.618, 7.818, 18.025], [6.078, 5.756, 16.193], [7.767, 9.645, 19.867], [2.068, 7.384, 15.415], [7.773, 0.82, 17.82], [9.351, 5.366, 12.954], [7.017, 6.311, 13.814], [6.32, 3.503, 13.636], [5.236, 9.29, 13.461], [5.898, 8.096, 14.889], [5.266, 1.286, 12.346], [5.143, 7.746, 17.984], [8.522, 7.857, 12.368], [1.367, 2.84, 16.058], [8.573, 1.39, 15.78]]}, "run_times": ["melt and quench of 2 cells with the learned potential PET-MAD, 64 runs (168 atoms): 4,384 to 7,392 s each on 4 vCPUs (AMD EPYC).", "r²SCAN relaxation, 128 runs (168 atoms): 112 to 1,447 s each on 16 vCPUs (AMD EPYC, Intel Xeon).", "HSE06 single point, 4 runs (168 atoms): 461 to 690 s each on 16 vCPUs (AMD EPYC, Intel Xeon)."]}